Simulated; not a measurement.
{"formula": "CdGeAsP", "space_group": "Cc", "property": "surface energy and band edges", "of": {"face": "(0 1 0)", "termination": "CdAs, with Ge at 0.13 Å beneath it as cut"}, "method": {"name": "r²SCAN on a slab, with HSE06 for the band edges that are marked so", "program": "dft", "known_error": "In our tests on ten faces, ionisation energies were on average 0.4 eV off in HSE06 and 0.8 in r²SCAN, and up to 1.1 and 1.7 too low (MgO), and seven faces' affinities 0.3 and 0.4 eV off on average, and up to 0.9 and 1.2; the surface energy is untested."}, "notes": ["The cut breaks 4.4 Cd–P (2.56 Å) and 4.4 Ge–As (2.43 Å) bonds per nm², for the two new faces together.", "The slab is bare and stoichiometric. A learned potential (PET-OMat) chose its cut and starting positions, from which r²SCAN relaxed it, with its middle held. A reconstruction may have been missed."], "structure": {"cell": {"a": 8.302, "b": 8.304, "c": 6.871, "beta": 126.49}, "sites": [["Cd", "4a", 0, 0.1343, 0], ["Ge", "4a", 0.0128, 0.3795, 0.5005], ["As", "4a", 0.1481, 0.1378, 0.7493], ["P", "4a", 0.1182, 0.3931, 0.2513]], "relaxed_in": "r²SCAN", "starting_structure": "a calculated one from the Open Quantum Materials Database", "slab": {"atoms": 40, "thickness_A": 20.8, "surface_cell": {"a": 6.87, "b": 6.95, "gamma": 106.2}}}, "values": {"surface_energy_J_per_m2": 0.66, "ionisation_energy_eV": 5.12, "electron_affinity_eV": 4.47, "ionisation_energy_hse06_eV": 5.3, "electron_affinity_hse06_eV": 4.27, "gap_at_face_eV": 0.65, "tensile_surface_stress_averaged_over_directions_N_per_m": 0.8, "outer_atoms_move_out_from_slab_middle_A": {"Cd": -0.41, "As": 0.38}}, "ground_state": {"method": "r²SCAN", "program": "dft", "energy_above_hull_meV_per_atom": 3, "magnetic_order": "none"}, "notes_on_the_results": {"notes": ["Another cut of this face gives 0.64 J/m².", "The remaining notes are on the crystal's structure and ground state.", "At its size, the gap in r²SCAN is typically 20 to 40% too narrow, by our tests, and can be under half the real one."]}, "run_times": {"this_property": ["The learned potential PET-OMat, first guess at the structure, which DFT may not use (8 atoms): 11 s on 4 vCPUs (Intel Xeon).", "The learned potential PET-OMat, screening and relaxations of candidate slabs, 3 runs (at most 128 atoms): from 50 s (1 face) to 2.9 min (13 faces) on 16 vCPUs (Intel Xeon), summing to 4.7 min.", "r²SCAN relaxation in a fixed cell, 11 runs (cell with vacuum): from 35 s (24 atoms, 16 k-points, 7 steps) to 7.0 min (64 atoms, 24 k-points, 7 steps) on 16 vCPUs (Intel Xeon), summing to 30 min.", "r²SCAN single point, 27 runs: from 18 s (16 atoms, 105 k-points) to 5.2 min (64 atoms, 40 k-points, cell with vacuum) on 16 vCPUs (Intel Xeon), summing to 42 min.", "r²SCAN single point, 5 runs: from 19 s (8 atoms, 175 k-points) to 65 s (24 atoms, 9 k-points, cell with vacuum) on 4 vCPUs (Intel Xeon), summing to 3.0 min.", "r²SCAN single point with band energies, 4 runs (cell with vacuum): from 78 s (40 atoms, 25 k-points, bands at 20 k-points) to 4.4 min (64 atoms, 15 k-points, bands at 22 k-points) on 16 vCPUs (Intel Xeon), summing to 11 min.", "r²SCAN single point with band energies, 2 runs (8 atoms, bands at 1 k-point): 16 s (75 k-points) and 24 s (5×5×5 k-mesh) on 4 vCPUs (Intel Xeon).", "HSE06 single point with band energies (8 atoms, 75 k-points, bands at 3 k-points): 33 s on 16 vCPUs (AMD EPYC).", "HSE06 single point, 5 runs (cell with vacuum): from 87 s (24 atoms, 9 k-points) to 7.0 min (48 atoms, 6 k-points) on 16 vCPUs (Intel Xeon), summing to 18 min.", "Together these used 29 vCPU-hours.", "These runs were for 7 cuts of its faces together."]}}